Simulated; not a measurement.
{"formula": "K3YAc2S6", "space_group": "C2/m", "property": "electric field gradients and quadrupole couplings", "method": {"name": "r²SCAN+rVV10", "program": "dft", "known_error": "In our tests on 74 crystals, 83 quadrupole couplings of various elements lay typically 10% from the measured ones, and within 25% four times in five, though small ones can be far off."}, "notes": ["The gradients are for atoms at rest. Vzz is the tensor's principal value of largest size. A coupling is the size of eQVzz/h, for the isotope's tabulated quadrupole moment Q (Stone, IAEA, INDC(NDS)-0833, 2021). A site's number counts its element's sites in the structure's order.", "We haven't compared a gradient at Ac with measurement, so the known error doesn't cover it.", "The values leave out spin–orbit coupling.", "The remaining notes are on the crystal's structure and ground state.", "The gap in r²SCAN+rVV10 is typically 20 to 30% too narrow, by our tests."], "values": {"sites": {"K1": {"Vzz_1e21_V_per_m2": -1.6, "asymmetry": 0.58, "Vzz_axis": "at 40° to its shortest bond (to S)", "isotope": "39K", "quadrupole_coupling_size_MHz": 2.33, "highest_NQR_line_MHz": 1.23}, "K2": {"Vzz_1e21_V_per_m2": -1.23, "asymmetry": 0.02, "Vzz_axis": "along c", "isotope": "39K", "quadrupole_coupling_size_MHz": 1.79, "highest_NQR_line_MHz": 0.896}, "Y": {"Vzz_1e21_V_per_m2": 1.25, "asymmetry": 0.26}, "Ac": {"Vzz_1e21_V_per_m2": 16.1, "asymmetry": 0.03}, "S1": {"Vzz_1e21_V_per_m2": 1.58, "asymmetry": 0.03, "isotope": "33S", "quadrupole_coupling_size_MHz": 2.65, "highest_NQR_line_MHz": 1.33}, "S2": {"Vzz_1e21_V_per_m2": 1.61, "asymmetry": 0.12, "isotope": "33S", "quadrupole_coupling_size_MHz": 2.7, "highest_NQR_line_MHz": 1.35}}}, "structure": {"cell": {"a": 7.422, "b": 12.858, "c": 7.697, "beta": 108.8}, "sites": [["K", "2a", 0, 0, 0], ["K", "4g", 0, 0.333, 0], ["Y", "2d", 0, 0.5, 0.5], ["Ac", "4h", 0, 0.1666, 0.5], ["S", "4i", 0.2572, 0, 0.7121], ["S", "8j", 0.2281, 0.343, 0.7132]], "relaxed_in": "r²SCAN+rVV10", "starting_structure": "a calculated one from the Alexandria database"}, "ground_state": {"method": "r²SCAN+rVV10", "program": "dft", "energy_above_hull_meV_per_atom": 16, "magnetic_order": "none"}, "run_times": {"this_property": ["r²SCAN+rVV10 single point with electric field gradients (12 atoms, 5×5×5 k-mesh): 15 s on 16 vCPUs (Intel Xeon)."]}}